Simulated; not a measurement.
{"formula": "PdRhIrO6", "space_group": "P-31c", "property": "electric field gradients and quadrupole couplings", "method": {"name": "r²SCAN", "program": "dft", "known_error": "These runs use the DFT code's usual PAW data, as the ground state did."}, "notes": ["The gradients are for atoms at rest. Vzz is the tensor's principal value of largest size. A coupling is the size of eQVzz/h, for the isotope's tabulated quadrupole moment Q (Stone, IAEA, INDC(NDS)-0833, 2021).", "Spin–orbit coupling is left out, which can move the gradients at and beside Ir. In our tests it moved some heavy elements' by next to nothing, and Bi's in Bi₂Se₃ by over half.", "The gradients are those of the magnetic state, whose order, uneven filling of the orbitals or slight distortion can give a site a gradient or an asymmetry that the structure's symmetry forbids. Where it makes a site's atoms differ, the largest is given. An NQR line leaves out the hyperfine field of that order, which would split it.", "The gradient at Ir depends on how its open d shell is filled, which spin–orbit coupling, left out here, can change. In our tests on four salts of Fe with nearly degenerate d orbitals, the splittings were mostly 1.6 to 3 times too large.", "The remaining notes are on the crystal's structure and ground state.", "Without a U, r²SCAN can turn an insulating oxide or halide with moments into a metal.", "The magnetic orders were compared without spin–orbit coupling, which is strong on Rh and Ir, and can change which is lowest.", "r²SCAN can give a metal moments that are too large, or that the real one lacks, and can choose the wrong order."], "caution": "Some of these results are doubtful; see the notes after them.", "structure": {"cell": {"a": 5.067, "c": 8.633}, "sites": [["Pd", "2b", 0, 0, 0], ["Rh", "2c", "1/3", "2/3", 0.25], ["Ir", "2d", "2/3", "1/3", 0.25], ["O", "12i", 0.0036, 0.3563, 0.6248]], "relaxed_in": "r²SCAN", "starting_structure": "a calculated one from the Alexandria database"}, "values": {"sites": {"Pd": {"Vzz_1e21_V_per_m2": null}, "Rh": {"Vzz_1e21_V_per_m2": 0.36, "asymmetry": 0.0}, "Ir": {"Vzz_1e21_V_per_m2": 9.13, "asymmetry": 0.0, "Vzz_axis": "along c", "isotope": "191Ir", "quadrupole_coupling_size_MHz": 180, "highest_NQR_line_MHz": 90.1}, "O": {"Vzz_1e21_V_per_m2": -9.97, "asymmetry": 0.65, "isotope": "17O", "quadrupole_coupling_size_MHz": 6.17, "highest_NQR_line_MHz": 1.73}}}, "ground_state": {"method": "r²SCAN", "program": "dft", "energy_above_hull_meV_per_atom": 110, "magnetic_order": "ferromagnetic"}, "notes_on_the_results": {"notes": ["In 10²¹ V/m², Vzz comes out as +1.06 (asymmetry 0.00) at Pd. That isn't given as a value, since it's what is left of large parts that cancel, on which our codes have disagreed.", "By Löwdin's projections in the DFT code, Ir's d orbitals hold 6.82 electrons, and dxy + dx²−y² − (dxz + dyz)/2 − dz² is +0.09, with z along the axis of Vzz. These counts move charge from anions to cations, so they compare only between sites with like neighbours, and to about 0.03 electron. A positive imbalance makes Vzz more positive, but uneven p orbitals, which aren't counted, often outweigh it.", "The gradient at Ir is less sure than the known error says.", "At Rh and O, a coarser mesh of k-points may change the gradient by up to a quarter, or by 0.04 × 10²¹ V/m² where it is small.", "The remaining notes are on the crystal's structure and ground state.", "The Pd, Rh and Ir ions lie on a symmetry axis and, by a rough count from the net moment, may have their d level partly filled, and no run started from a Jahn–Teller distortion that alternates from ion to ion. So r²SCAN could have missed a gap that needs such a distortion, or an order of the orbitals or charges.", "Spin–orbit coupling takes the ground state's density of states at the Fermi level from 0.24 to 0.37 per eV per atom."]}, "run_times": {"this_property": ["r²SCAN single point with electric field gradients (18 atoms, 1,296 k-points, spin-polarised): 82 s on 16 vCPUs (Intel Xeon).", "r²SCAN single point with electric field gradients on a coarser k-mesh as a check (18 atoms, 600 k-points, spin-polarised): 2.0 min on 4 vCPUs (Intel Xeon).", "r²SCAN single point (18 atoms, 600 k-points, spin-polarised): 42 s on 16 vCPUs (Intel Xeon).", "Together these used 41 vCPU-minutes."]}}